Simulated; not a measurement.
{"formula": "BaB2Se4", "space_group": "Cccm", "property": "point defect", "of": {"defect": "B on Se's site", "site": ["Se", "8l", 0.2495, 0.8894, 0]}, "method": {"name": "HSE06 supercell at one k-point, with the atoms held where r²SCAN+rVV10 left them after a search in PBEsol, and corrected for its size", "program": "VASP 6.6.1, with our DFT code for the band gap and the permittivities, and pydefect 0.10.1 for the correction"}, "notes": ["Charges from +1 to −3 were calculated, in a supercell of 56 atoms whose images lie 11.1 Å apart. There, at one mean-value k-point, away from Γ, VASP relaxed 21 defect structures with PBEsol, and then, with r²SCAN+rVV10, the best at each charge that the defect held. A relaxation stops, often at its first step in the second functional, once it is predicted to gain under 4 meV more in the first or 8 meV in the second, and that gain is counted. One that runs out of steps may have up to 50 meV left. The size correction (after Kumagai and Oba) uses a static permittivity of 7.5 to 9.9 by axis. Of two sites it is on the one that is lowest at a charge of −3, by 0.43 eV in PBEsol. Its other charges were started only there, and on another site its levels may differ.", "Only the nearest neighbours are listed, so longer bonds may be left out.", "The remaining notes are on the crystal's structure and ground state.", "The crystal lies 16 meV per atom above another structure of this formula, one built by analogy with a form of BaB₂S₄, in space group Cc.", "The gap in r²SCAN+rVV10 is typically 20 to 30% too narrow, by our tests."], "caution": "Some of these results are doubtful; see the notes after them.", "structure": {"cell": {"a": 5.542, "b": 11.079, "c": 11.089}, "sites": [["Ba", "4a", 0, 0, 0.25], ["B", "8l", 0.0002, 0.2517, 0], ["Se", "8k", 0.25, 0.25, 0.1393], ["Se", "8l", 0.2495, 0.8894, 0]], "relaxed_in": "r²SCAN+rVV10", "starting_structure": "a calculated one, made by putting other elements into a structure from the Materials Project or the Crystallography Open Database and relaxing it with the learned potential PET-OMat"}, "values": {"host_band_gap_eV": 2.54, "stable_charges": [1, 0], "transition_levels": [{"charges": "+1/0", "above_valence_band_eV": 1.8, "below_conduction_band_eV": 0.74}]}, "ground_state": {"method": "r²SCAN+rVV10", "program": "our DFT code", "energy_above_hull_meV_per_atom": 16, "magnetic_order": "none"}, "notes_on_the_results": {"notes": ["VASP then ran HSE06 on five of the defect's structures and on the perfect cell, with the atoms held. Those are the states that were stable in r²SCAN or might become so, and the hybrid hasn't tested any other charge. The valence-band top is the perfect cell's highest level, moved by r²SCAN's step from its k-point to the true top, and the gap of 2.5 eV is HSE06's by our DFT code.", "As the Fermi level rises through the gap, the defect's charge goes from +1 to 0. (+1/0) lies 1.80 eV above the valence-band top and 0.74 eV below the conduction-band bottom. No negative state was found to be stable in the gap (though the crossing (0/−1) lies only 0.24 eV inside the conduction band).", "Counting from the valence-band top, the study from r²SCAN+rVV10's energies, in the same gap, has (+1/0) at 1.66 eV; (0/−3) at 2.50 eV.", "At a charge of 0, with one unpaired electron and 57% of the atoms' spin on one B, it has 2 B at 1.61 Å, where Se had 2 B at 2.08 Å, and lies 0.8 Å off the site. At a charge of +1, it has 2 B at 1.61 Å, where Se had 2 B at 2.08 Å, and lies 1.5 Å off the site.", "HSE06 often makes so wide a gap too narrow, by a few tenths of an eV or, in the widest, by over 2 eV, so levels may lie further from one edge or both than is given, and one just inside the true gap may be missed."], "on_the_method": {"known_error": "This sort of defect wasn't checked systematically, but donors' levels deeper than 0.1 eV were 0.3 eV from measured ones on average, and anion vacancies' 0.5 eV."}}, "run_times": {"this_property": ["Our DFT code, r²SCAN single point, 2 runs (14 atoms): 9 s (24 k-points) and 20 s (144 k-points) on 4 vCPUs (AMD EPYC).", "Our DFT code, r²SCAN single point with band energies (14 atoms, 24 k-points, bands at 56 k-points): 12 s on 16 vCPUs (AMD EPYC).", "Our DFT code, r²SCAN single point with band energies, 2 runs (14 atoms): 12 s (81 k-points, bands at 4 k-points) and 13 s (24 k-points, bands at 8 k-points) on 4 vCPUs.", "Our DFT code, HSE06 single point with band energies (14 atoms, 24 k-points, bands at 1 k-point): 96 s on 16 vCPUs (Intel Xeon).", "Our DFT code, r²SCAN DFPT Γ-point phonons, permittivity and Born charges with their ground state (14 atoms, 48 k-points, further k-points of its own for the field's response): 2.6 min on 16 vCPUs (Intel Xeon).", "pydefect, finite-size charge corrections, 27 runs: 2 to 4 s each on 4 vCPUs (AMD EPYC), summing to 59 s.", "Its runs, timed or not, include those on the perfect crystal, and the semilocal search for the defect's structures."]}}